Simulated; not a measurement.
{"formula": "Pb5(AsO4)3Cl", "space_group": "P6_3/m", "property": "effective masses", "method": {"name": "r²SCAN without spin–orbit coupling or phonons, as the bare bands' conductivity masses, averaged over each edge's carriers at 300 K", "program": "The DFT code and BoltzTraP2 26.3.1", "known_error": "Without spin–orbit coupling, masses in compounds of Tl, Pb, Bi, Po or At can be far off, and in our tests on two lead chalcogenides were about four times the measured ones or more."}, "notes": ["A carrier's mass is the harmonic mean over directions.", "The distance to the next band is the least at one k-point, among the states within 0.1 eV of the edge.", "Spin–orbit coupling on its heavy atoms can change the masses markedly.", "Coordinates of k are in the reciprocal axes of the conventional cell.", "The remaining notes are on the crystal's structure and ground state.", "The gap in r²SCAN is typically 20 to 30% too narrow, by our tests.", "With spin–orbit coupling a gap in r²SCAN is usually too narrow, so it needn't be nearer the real one than the gap without."], "caution": "The crystal's structure or ground state is in some doubt; see the notes after the results.", "structure": {"cell": {"a": 10.334, "c": 7.372}, "sites": [["Pb", "4f", "1/3", "2/3", 0.0062], ["Pb", "6h", 0.2561, 0.0159, 0.25], ["As", "6h", 0.4102, 0.382, 0.25], ["O", "6h", 0.1585, 0.662, 0.25], ["O", "6h", 0.5185, 0.1198, 0.25], ["O", "12i", 0.092, 0.3594, 0.5673], ["Cl", "2b", 0, 0, 0]], "relaxed_in": "r²SCAN", "starting_structure": "a measured one from the Crystallography Open Database"}, "values": {"electron_mass_mₑ": 0.82, "electron_masses_by_direction_mₑ": {"in the ab plane": 0.91, "along c": 0.68}, "electron_density_of_states_mass_mₑ": 1.3, "effective_density_of_conduction_states_at_300_K_per_cm3": 3.6e+19, "conduction_bottom_at": "Γ", "distance_to_the_next_conduction_band_eV": 0.0, "hole_mass_mₑ": 1.7, "hole_masses_by_direction_mₑ": {"in the ab plane": 2.0, "along c": 1.3}, "hole_density_of_states_mass_mₑ": 2.5, "effective_density_of_valence_states_at_300_K_per_cm3": 1e+20, "valence_top_at": "near k = (0, 0, 0.39)", "distance_to_the_next_valence_band_eV": 0.0}, "ground_state": {"method": "r²SCAN", "program": "dft", "energy_above_hull_meV_per_atom": 0, "magnetic_order": "none"}, "notes_on_the_results": {"notes": ["Two bands meet at the conduction bottom, to within 5 meV.", "The remaining notes are on the crystal's structure and ground state.", "The ground state's band edges weren't searched for again with spin–orbit coupling, so its gap with that may be too wide."]}, "run_times": {"this_property": ["r²SCAN single point with band energies, 6 runs (42 atoms, 3×3×3 k-mesh): from 15 s (bands at 16 k-points) to 1.7 min (bands at 320 k-points) on 16 vCPUs (AMD EPYC), summing to 5.6 min.", "BoltzTraP2, band interpolation and Boltzmann transport (42 atoms, 8 bands, 210 irreducible k-points): 11 s on 4 vCPUs (AMD EPYC).", "Together these used 90 vCPU-minutes."]}}